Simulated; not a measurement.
{"formula": "HfFe2SiC", "space_group": "Cmcm", "property": "altermagnetism and spin splitting", "method": {"name": "r²SCAN", "program": "dft", "known_error": "Its classing of a given order agreed with a second analysis for all 137 antiferromagnets in our tests, so it is as sure as the calculated order and structure."}, "notes": ["The values leave out spin–orbit coupling.", "The remaining notes are on the crystal's structure and ground state.", "r²SCAN puts the magnetic metals Cr, Fe and Co too low in energy beside many of their compounds, so one that has been made can seem unstable, most of all where that element is among its competing phases.", "r²SCAN can give a metal moments that are too large, or that the real one lacks, and can choose the wrong order."], "values": {"is_altermagnet": false, "largest_spin_moment_within_a_sphere_μB": 1.73, "best_other_order_less_best_altermagnet_meV_per_magnetic_atom": -46}, "structure": {"cell": {"a": 3.342, "b": 10.783, "c": 6.828}, "sites": [["Hf", "4c", 0, 0.4649, 0.25], ["Fe", "8f", 0, 0.1635, 0.0523], ["Si", "4c", 0, 0.7396, 0.25], ["C", "4a", 0, 0, 0]], "relaxed_in": "r²SCAN", "starting_structure": "a calculated one from the Alexandria database"}, "ground_state": {"method": "r²SCAN", "program": "dft", "energy_above_hull_meV_per_atom": 176, "magnetic_order": "antiferromagnetic"}, "notes_on_the_results": {"notes": ["In the calculated order, spins are parallel out to 2.60 Å, and opposed in all of the Fe–Fe pairs at 2.70 Å and in none at 3.34 Å. The real crystal's pattern can be another.", "It isn't an altermagnet, since a translation takes one spin's atoms to the other's, which makes the two spins' bands the same at every k-point. Of the orders that were searched, the best altermagnet lies 46 meV per Fe higher. That compares the best order of each sort on the structure and k-points of the search's rougher runs, and so leaves out what each gains by relaxing."]}}